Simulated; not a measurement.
{"formula": "MnAl2Se2S2", "space_group": "C2", "property": "band gap", "method": {"name": "HSE06, without phonons or spin–orbit coupling", "program": "dft", "known_error": "In our tests on eight chalcogenides of divalent manganese, HSE06 missed the measured gap by 0.3 eV on average, and was about 1 eV too narrow in the one oxide."}, "notes": ["Whether the gap is direct is judged in the zone of the magnetic cell, which is twice as large as the crystal's primitive cell and folds its bands.", "Excitations within a partly filled d shell can absorb light far below this gap.", "The remaining notes are on the crystal's structure and ground state.", "r²SCAN can choose the wrong magnetic order, or give one to a crystal that really has none."], "structure": {"cell": {"a": 7.838, "b": 10.487, "c": 5.538, "beta": 133.85}, "sites": [["Mn", "2a", 0, 0, 0], ["Al", "2a", 0, 0.5057, 0], ["Al", "2b", 0, 0.2635, 0.5], ["Se", "4c", 0.2343, 0.6416, 0.4818], ["S", "4c", 0.2249, 0.3796, 0.9786]], "relaxed_in": "r²SCAN", "starting_structure": "a calculated one from the Open Quantum Materials Database"}, "values": {"band_gap_eV": 3.55, "gap_type": "indirect", "least_direct_gap_eV": 3.68}, "ground_state": {"method": "r²SCAN", "program": "dft", "energy_above_hull_meV_per_atom": 5, "band_gap_eV": 2.71, "magnetic_order": "antiferromagnetic"}, "run_times": {"this_property": ["HSE06 single point with band energies (14 atoms, 24 k-points, bands at 7 k-points, spin-polarised): 97 s on 16 vCPUs (AMD EPYC)."]}}